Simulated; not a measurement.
{"formula": "CaY2Se3", "space_group": "P-3m1", "property": "band gap", "method": {"name": "HSE06, without phonons or spin–orbit coupling", "program": "dft", "known_error": "In our tests HSE06 closed several narrow gaps, of up to 0.3 eV, and an optical one of 0.75 eV. A zero can also be false where the real crystal has a lower symmetry."}, "notes": ["The calculation keeps the crystal's symmetry, so it could miss a gap that needs orbitals or charges to order, or atoms to pair."], "structure": {"cell": {"a": 4.115, "c": 10.051}, "sites": [["Ca", "1a", 0, 0, 0], ["Y", "2d", "1/3", "2/3", 0.3465], ["Se", "1b", 0, 0, 0.5], ["Se", "2d", "1/3", "2/3", 0.8286]], "relaxed_in": "r²SCAN", "starting_structure": "a calculated one from the Open Quantum Materials Database"}, "values": {"band_gap_eV": 0.0}, "ground_state": {"method": "r²SCAN", "program": "dft", "energy_above_hull_meV_per_atom": 0, "band_gap_eV": 0.0, "magnetic_order": "none"}, "run_times": {"this_property": ["HSE06 single point with band energies (6 atoms, 144 k-points, bands at 6 k-points): 31 s on 16 vCPUs (AMD EPYC)."]}}